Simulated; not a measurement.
{"formula": "BaH2", "space_group": "P6_3/mmc", "property": "band gap under pressure", "method": {"name": "r²SCAN, from cells of slightly less and more volume with the shape and atoms relaxed, at 0 K", "program": "dft", "known_error": "In our tests of r²SCAN on nine mostly stiff crystals without moments, the gap's dE/d ln V was on average 1.0 eV from the measured one and its dE/dP 7 meV per GPa, though a soft crystal's error per GPa can be many times that."}, "notes": ["The remaining notes are on the crystal's structure and ground state.", "The gap in r²SCAN is typically 20 to 30% too narrow, by our tests."], "caution": "Some of these results are doubtful; see the notes after them.", "structure": {"cell": {"a": 4.439, "c": 5.995}, "sites": [["Ba", "2c", "1/3", "2/3", 0.25], ["H", "2a", 0, 0, 0], ["H", "2d", "1/3", "2/3", 0.75]], "relaxed_in": "r²SCAN", "starting_structure": "a calculated one from the Materials Cloud three-dimensional crystals database, as copied in the data set Massive Atomic Diversity"}, "values": {"gap_slope_with_pressure_meV_per_GPa": 62.3, "gap_slope_with_log_volume_eV": -1.96, "least_direct_gap_slope_with_log_volume_eV": 0.72, "hydrostatic_bulk_modulus_GPa": 31.4}, "ground_state": {"method": "r²SCAN", "program": "dft", "energy_above_hull_meV_per_atom": 20, "band_gap_eV": 2.29, "magnetic_order": "none"}, "notes_on_the_results": {"notes": ["With 2% less and more volume (steps of 0.02 in ln V), and the shape and atoms relaxed, the pressure changes by +0.66 and −0.60 GPa, which is a bulk modulus of 31.4 GPa. Each 1% of volume changes a by 0.21% and c by 0.58%.", "The r²SCAN gap changes by +41 meV when squeezed and by −37 meV when stretched, so dE/d ln V is −1.96 eV and dE/dP is 62.3 meV per GPa.", "The least direct gap changes by −14 meV when squeezed and by +14 meV when stretched, so its dE/d ln V is 0.72 eV and its dE/dP is −22.8 meV per GPa.", "A slope of under 1 eV in the volume is within the method's error, so even its sign is unsure.", "The remaining notes are on the crystal's structure and ground state.", "The crystal lies 20 meV per atom above another structure of this formula, a measured one (COD 8103886) in space group Pnma."]}, "run_times": {"this_property": ["r²SCAN relaxation in a fixed cell, 5 runs (6 atoms, 567 k-points, 1 step): 7 to 9 s each on 4 vCPUs (AMD EPYC), summing to 40 s.", "r²SCAN single point with band energies, 3 runs (6 atoms, 100 k-points, bands at 51 k-points): 6 to 7 s each on 4 vCPUs (AMD EPYC), summing to 19 s.", "Together these used 3.9 vCPU-minutes."]}}